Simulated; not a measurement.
{"formula": "Pu2ICl3", "space_group": "C2/m", "property": "band gap", "method": {"name": "HSE06, without phonons or spin–orbit coupling", "program": "dft", "known_error": "We have no test on such magnets, and in our tests on four magnetic dioxides of actinides HSE06 missed the measured gap by 0.3 eV on average."}, "notes": ["The least direct gap is taken within one spin.", "HSE06 with spin–orbit coupling isn't set up here for magnets.", "Spin–orbit coupling, which is left out, splits a partly filled f shell, and may change this gap markedly.", "Coordinates of k are in the reciprocal axes of the conventional cell.", "The remaining notes are on the crystal's structure and ground state.", "A partly filled 5f shell has several states in r²SCAN, and a calculation can end in one that is up to 0.1 eV per atom above the lowest, with another gap and another ranking of the magnetic orders. In our tests, r²SCAN's volumes for metals with moments on plutonium ran from 6% too small to 10% too large. In our tests, r²SCAN put plutonium's dihalides, Pu₂Cl₅ and Pu₂Br₅ 50 to 150 meV per atom below mixtures of the metal and the trihalide. That is doubtful, since a study of the phase diagram of Pu and PuCl₃ found no lower chloride (Los Alamos report LADC-5728).", "The ground state's moments on plutonium are the spins alone, without the orbital moments that spin–orbit coupling brings. The real moments on plutonium, and their order, may be quite different, and in many such metals they vanish.", "DFT can miss strong correlation in the 5f bands of plutonium, so the real states at the Fermi level may be quite different.", "Without a U, r²SCAN+rVV10 can turn an insulating oxide or halide with moments into a metal.", "r²SCAN+rVV10 can give a metal moments that are too large, or that the real one lacks, and can choose the wrong order."], "caution": "Some of these results are doubtful; see the notes after them.", "values": {"band_gap_eV": 0.78, "gap_type": "indirect, but nearly direct", "valence_top_at": "Γ", "conduction_bottom_at": "zone-boundary point k = (1, 0, 0)", "least_direct_gap_eV": 0.79, "least_direct_gap_at": "zone-boundary point k = (1, 0, 0)", "band_gap_with_spin_orbit_eV": null}, "structure": {"cell": {"a": 17.578, "b": 4.28, "c": 13.043, "beta": 124.69}, "sites": [["Pu", "4i", 0.1181, 0, 0.4287], ["Pu", "4i", 0.3697, 0, 0.1232], ["I", "4i", 0.0995, 0, 0.6749], ["Cl", "4i", 0.181, 0, 0.0469], ["Cl", "4i", 0.2719, 0, 0.4095], ["Cl", "4i", 0.4377, 0, 0.7502]], "relaxed_in": "r²SCAN+rVV10", "starting_structure": "a calculated one from the Alexandria database"}, "ground_state": {"method": "r²SCAN+rVV10", "program": "dft", "energy_above_hull_meV_per_atom": 99, "band_gap_eV": 0.0, "band_gap_with_spin_orbit_eV": 0.0, "magnetic_order": "ferromagnetic"}, "notes_on_the_results": {"notes": ["Both edges belong to the majority spin.", "HSE06's state is the lower of two that were found with the d or f orbitals filled differently, by 1 meV per atom.", "The structure was relaxed as a metal's, since r²SCAN+rVV10 leaves it no gap.", "The remaining notes are on the crystal's structure and ground state.", "Started from a learned potential's guess instead, DFT relaxes the crystal into another form, with space group C2/m and 30.00 Å³ per atom, which is 5 meV per atom lower.", "Spin–orbit coupling takes the ground state's density of states at the Fermi level from 0.21 to 0.45 per eV per atom."]}, "run_times": {"this_property": ["HSE06 single point with band energies, 3 runs (12 atoms, 40 k-points, bands at 8 k-points, spin-polarised): 16 to 19 min each on 32 vCPUs (Intel Xeon), summing to 52 min.", "PBEsol+U single point, 2 runs (12 atoms, 12 k-points, spin-polarised): 19 to 52 s each on 4 vCPUs (Intel Xeon).", "PBEsol+U search for the lowest filling of the orbitals (12 atoms, 12 k-points, spin-polarised, light settings): 40 s on 4 vCPUs (Intel Xeon).", "Together these used 28 vCPU-hours."]}}